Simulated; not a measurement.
{"formula": "SrAg2GeS4", "space_group": "I222", "property": "dielectric response", "method": {"name": "r²SCAN perturbation theory, at 0 K", "program": "dft", "known_error": "In our tests against measurements, in r²SCAN, electronic permittivities over 5, in transition metals' compounds, were typically 16% too high (12 crystals), and static ones under 20 in those compounds were 13% off (10, mostly measured at room temperature)."}, "notes": ["In our tests on crystals that have gaps under 1.5 eV and no Pb or Bi, the electronic permittivity was up to 40% off.", "The indices and the reflectance, at normal incidence, hold well below the gap and above the vibrations, and the polarisability is by Clausius and Mossotti's relation. A single permittivity is a mean over directions, and the single index and the reflectance follow from the mean electronic permittivity. The principal indices are listed lowest first, and the birefringence is their spread.", "Tensors have x along a and y in the plane of a and b, and a Born tensor is that of the atom at its site's listed position, with a row for each direction of the field.", "The listed frequencies are harmonic, at Γ and transverse, with each degenerate set given once. Stability away from Γ wasn't calculated.", "The static permittivity is for a cell that keeps its shape, so it leaves out any part from a piezoelectric strain.", "The remaining notes are on the crystal's structure and ground state.", "r²SCAN puts Cu's and Ag's filled d levels too high, so such a compound's gap is typically 0.6 to 1.1 eV too narrow, and can close."], "caution": "Some of these results are doubtful; see the notes after them.", "structure": {"cell": {"a": 6.799, "b": 6.93, "c": 7.682}, "sites": [["Ag", "4i", 0, 0, 0.3013], ["Sr", "2b", 0.5, 0, 0], ["Ge", "2d", 0, 0.5, 0], ["S", "8k", 0.189, 0.3126, 0.8355]], "relaxed_in": "r²SCAN", "starting_structure": "a calculated one, made by putting other elements into a structure from the Materials Project or the Crystallography Open Database and relaxing it with the learned potential PET-OMat"}, "values": {"static_permittivity": 13.0, "electronic_permittivity": 6.08, "ionic_permittivity": 6.88, "refractive_index": 2.47, "principal_refractive_indices": [2.324, 2.499, 2.569], "birefringence": 0.246, "reflectance_below_the_gap": 0.179, "electronic_polarisability_Å3_per_formula_unit": 27.2, "static_permittivity_tensor": [[12.6, 0, 0], [0, 15.7, 0], [0, 0, 10.6]], "electronic_permittivity_tensor": [[6.6, 0, 0], [0, 6.24, 0], [0, 0, 5.4]], "born_charges_e": [{"site": "Ag", "mean": 1.05, "tensor": [[1.25, -0.1, 0], [-0.19, 1.29, 0], [0, 0, 0.61]]}, {"site": "Sr", "mean": 2.71, "tensor": [[2.4, 0, 0], [0, 2.77, 0], [0, 0, 2.96]]}, {"site": "Ge", "mean": 2.83, "tensor": [[2.98, 0, 0], [0, 2.49, 0], [0, 0, 3.03]]}, {"site": "S", "mean": -1.91, "tensor": [[-1.97, 0.54, 0.14], [0.35, -1.96, -0.31], [0.04, -0.33, -1.8]]}], "infrared_active_frequencies_cm-1": [54, 56, 56, 67, 84, 96, 118, 122, 157, 168, 206, 237, 261, 264, 377, 388, 389], "permittivity_that_each_adds": [0.17, 0.04, 0.26, 0.73, 2.32, 0.03, 0.63, 0.88, 0.11, 0.07, 0.43, 0.07, 0.33, 0.29, 0.16, 0.2, 0.16], "other_optical_frequencies_cm-1": [55, 174, 231, 358], "highest_polar_longitudinal_frequency_cm-1": 408}, "ground_state": {"method": "r²SCAN", "program": "dft", "energy_above_hull_meV_per_atom": 0, "magnetic_order": "none"}, "notes_on_the_results": {"notes": ["The k-mesh may be coarse for the vibrations. It wasn't refined further, since a small error in their forces would change the static permittivity by under 4%.", "The least direct gap is only 1.01 eV in r²SCAN, whose gaps are usually too narrow, so the electronic permittivity and the figures that grow with it may be too large. In our tests r²SCAN's ε∞ was 7% above measurement in GaAs, but 29% in Cu₂O, whose band edge has d states.", "Of the 6.88 that the ions add to the mean permittivity, 2.32 comes from the vibration at 84 cm⁻¹ (kinetic energy 47% Sr, 19% Ag, 19% S and 15% Ge), 0.88 from that at 122 cm⁻¹ (59% Sr, 20% S and 20% Ge) and 0.73 from that at 67 cm⁻¹ (55% Ag and 30% Sr). The lowest vibration that adds 0.1 or more is at 54 cm⁻¹ (56% Ag, 22% Sr and 16% S), and adds 0.17. The polar vibrations' mean frequency, weighted by what each adds and taken over inverse squares, is 93 cm⁻¹.", "The lowest optical vibration's kinetic energy is 56% Ag, 22% Sr and 16% S, and the highest one's 71% S and 28% Ge."]}, "run_times": {"this_property": ["r²SCAN DFPT Γ-point phonons, permittivity and Born charges with their ground state (8 atoms, 5×5×5 k-mesh, further k-points of its own for the field's response): 39 s on 16 vCPUs (AMD EPYC)."]}}